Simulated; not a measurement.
{"formula": "Hf2WFe5B2", "space_group": "P4/mbm", "property": "relaxed structure and formation energy", "method": {"name": "r²SCAN", "program": "dft", "known_error": "On magnetic metals in our tests, it missed measured formation enthalpies by 0.08 eV per atom and volumes by 2% on average. Its competing phases and elements may have used any of our builds. Put on one zero, their energies agreed within 0.13 meV per atom in nine of ten, but about one magnetic run in fifty ended in another state."}, "notes": ["A learned potential took the relaxation's first steps, and DFT finished it. No distortion of lower symmetry was looked for, except any that an order of spins or orbitals brings, so the crystal may be unstable against one.", "The values with spin–orbit coupling rest on a further run, with no atom moved and the spins started along c. All the others leave it out.", "The hull is built from a list of measured and predicted phases of these elements, in the same method. Most of those were relaxed by a learned potential and then loosely by DFT, which in a few left the potential's cell as it was.", "In our tests the cohesive energies of 22 transition metals missed by 0.4 eV per atom on average, and a compound carries its elements' errors in proportion.", "The states at the Fermi level are averaged over about 0.1 eV.", "A label such as Fe1 counts that element's sites, in the structure's order.", "Our list of phases has no other structure of this formula, so none was compared.", "r²SCAN puts the magnetic metals Cr, Fe and Co too low in energy beside many of their compounds, so one that has been made can seem unstable, most of all where that element is among its competing phases. In our tests, the formation energies of CoSb, Co₂P, Zr₂Co, HfCo₂, FeGe, FeSi and Cr₃Si lay about 0.1 to 0.2 eV per atom above measured ones, but those of Pt's alloys with Cr or Fe (CrPt₃, FePt, FePt₃ and Fe₃Pt) lay about as far below."], "caution": "Some of these results are doubtful; see the notes after them.", "structure": {"cell": {"a": 8.828, "c": 2.946}, "sites": [["Hf", "4g", 0.1749, 0.6749, 0], ["W", "2a", 0, 0, 0], ["Fe", "2c", 0, 0.5, 0.5], ["Fe", "8j", 0.0688, 0.2188, 0.5], ["B", "4g", 0.3819, 0.8819, 0]], "relaxed_in": "r²SCAN", "before_relaxation": {"source": "a calculated one from the Alexandria database", "space_group": "P4/mbm", "cell": {"a": 8.85, "c": 2.982}, "sites": [["Hf", "4g", 0.175, 0.675, 0], ["W", "2a", 0, 0, 0], ["Fe", "2c", 0, 0.5, 0.5], ["Fe", "8j", 0.0689, 0.2198, 0.5], ["B", "4g", 0.3814, 0.8814, 0]]}}, "values": {"formation_energy_eV_per_atom": -0.24, "energy_above_hull_meV_per_atom": 160, "cohesive_energy_eV_per_atom": 5.88, "band_gap_eV": 0.0, "states_at_fermi_level_per_eV_per_atom": 0.09, "unenhanced_sommerfeld_coefficient_mJ_per_K2_per_mol_of_atoms": 0.22, "density_g_per_cm3": 12.17, "volume_Å3_per_atom": 11.48, "magnetic_order": "antiferromagnetic", "kind_of_order_is_decided_in_this_method": false, "net_moment_μB_per_formula_unit": 0.0, "formation_energy_with_spin_orbit_eV_per_atom": -0.243, "band_gap_with_spin_orbit_eV": 0.0, "states_at_fermi_level_with_spin_orbit_per_eV_per_atom": 0.09, "dimensions_of_bonding": 3, "is_polar": false, "nearest_neighbours_Å": {"Fe–B": 2.08, "W–Fe": 2.5, "Hf–B": 2.59}, "neighbours": {"Hf": "3 B (1 at 2.59 and 2 at 2.63 Å), 10 Fe (2 at 2.63, 4 at 2.73 and 4 at 2.77 Å), 2 Hf at 2.95 Å and 2 W at 3.26 Å", "W": "8 Fe at 2.50 Å, 2 W at 2.95 Å and 4 Hf at 3.26 Å", "Fe1": "4 B at 2.08 Å, 4 Fe at 2.56 Å and 4 Hf at 2.63 Å", "Fe2": "2 B at 2.11 Å (89° apart), 2 W at 2.50 Å, 6 Fe at 2.56 to 2.95 Å and 4 Hf (2 at 2.73 and 2 at 2.77 Å)", "B": "6 Fe (2 at 2.08 and 4 at 2.11 Å) and 3 Hf (1 at 2.59 and 2 at 2.63 Å)"}, "lowest_mixture_of_other_formulas": [{"formula": "HfFe5", "space_group": "F-43m", "share_of_atoms": 0.6, "formation_energy_eV_per_atom": -0.133, "structure_is_by_analogy": true}, {"formula": "HfB2", "space_group": "P6/mmm", "share_of_atoms": 0.3, "formation_energy_eV_per_atom": -1.07, "structure_is_from": "the Materials Project"}, {"formula": "W", "share_of_atoms": 0.1}], "energy_above_that_mixture_meV_per_atom": 160}, "notes_on_the_results": {"notes": ["The formation energy is relative to hcp Hf, bcc W, ferromagnetic bcc Fe and α-rhombohedral B.", "The magnetic order is undecided, since the lowest states are too close to rank with confidence. DFT often gives a metal weak moments that the real one lacks, so this one's may not be real.", "It has no gap, as the valence and conduction bands overlap, by at least 0.35 eV.", "With spin–orbit coupling it has no gap, as the valence and conduction bands overlap by at least 0.34 eV. Without it there is none, as they overlap by at least 0.35 eV. The two overlaps come from different k-points, so a change in them needn't all be the coupling's."]}, "run_times": {"relaxation_and_ground_state": ["The learned potential PET-OMat, first guess at the structure, which DFT may not use (20 atoms): 12 s on 4 vCPUs (AMD EPYC).", "r²SCAN single point, 2 runs (20 atoms): 15 s (40 k-points, spin-polarised) and 20 s (224 k-points, light settings) on 4 vCPUs (AMD EPYC).", "r²SCAN single point, 16 runs: from 9 s (20 atoms, 162 k-points, spin-polarised, light settings) to 74 s (20 atoms, 384 k-points, spin-polarised) on 16 vCPUs, summing to 9.7 min.", "r²SCAN relaxation, 4 runs (20 atoms): from 25 s (162 k-points, 6 steps) to 57 s (162 k-points, spin-polarised, 6 steps) on 16 vCPUs, summing to 3.1 min.", "r²SCAN single point, 8 runs (spin-polarised, light settings): from 1.8 min (20 atoms, 180 k-points) to 13 min (80 atoms, 64 k-points) on 16 vCPUs (Intel Xeon), summing to 53 min.", "r²SCAN single point with band energies, 2 runs (20 atoms, 384 k-points, spin-polarised): 29 s (bands at 22 k-points) and 96 s (bands at 191 k-points) on 16 vCPUs.", "r²SCAN single point with density of states (20 atoms, 108 k-points, 864-point k-mesh for the density of states, spin-polarised): 27 s on 16 vCPUs (AMD EPYC).", "r²SCAN+SOC single point with density of states (20 atoms, 108 k-points, 864-point k-mesh for the density of states): 97 s on 16 vCPUs (AMD EPYC).", "r²SCAN+SOC single point with band energies (20 atoms, 108 k-points, bands at 16 k-points): 1.7 min on 16 vCPUs (Intel Xeon).", "Together these used 19 vCPU-hours."]}}